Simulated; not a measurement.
{"formula": "CaLaCrMoO6", "space_group": "Pc", "property": "effective masses", "method": {"name": "r²SCAN+U without spin–orbit coupling or phonons, as the bare bands' conductivity masses, averaged over each edge's carriers at 300 K", "program": "The DFT code and BoltzTraP2 26.3.1"}, "notes": ["A carrier's mass is the harmonic mean over directions.", "The distance to the next band is the least at one k-point, among the states within 0.1 eV of the edge.", "A density-of-states mass is that of one band with both spins which would hold as many carriers.", "The moments are held in their order, which a real crystal may have lost at 300 K. Another order, even of nearly the same energy, can halve or double a heavy mass.", "Values are capped at 50 mₑ. A heavier mass is only rough, and the interpolation's noise can make it far too light.", "These masses can depend strongly on the U, and with the same U two codes differed by a quarter in one of our tests. Real carriers in such a crystal may hop as small polarons, which are left out.", "Coordinates of k are in the reciprocal axes of the conventional cell.", "The remaining notes are on the crystal's structure and ground state.", "The gap in r²SCAN+U may be too narrow, but a U on Mo or W can also open a gap in a crystal that is really a metal.", "r²SCAN+U can choose the wrong magnetic order, or give one to a crystal that really has none."], "caution": "Some of these results are doubtful; see the notes after them.", "structure": {"cell": {"a": 5.518, "b": 5.595, "c": 9.573, "beta": 125.93}, "sites": [["Ca", "2a", 0, 0.2031, 0], ["La", "2a", 0.4812, 0.286, 0.5042], ["Cr", "2a", 0.7375, 0.2502, 0.2511], ["Mo", "2a", 0.2393, 0.2497, 0.7524], ["O", "2a", 0.0643, 0.0364, 0.2905], ["O", "2a", 0.402, 0.4585, 0.2086], ["O", "2a", 0.4889, 0.0307, 0.7067], ["O", "2a", 0.5761, 0.2661, 1.0029], ["O", "2a", 0.9111, 0.2274, 0.4996], ["O", "2a", 0.9853, 0.4639, 0.7997]], "relaxed_in": "r²SCAN+U (U = 1 eV on Cr and 2.7 eV on Mo)", "starting_structure": "a calculated one from the Materials Project"}, "values": {"electron_mass_mₑ": 16, "electron_masses_by_direction_mₑ": {"at 11° from the normal to the ab plane": 12, "along b": 17, "at 11° from a": 19}, "electron_density_of_states_mass_mₑ": 14, "effective_density_of_conduction_states_at_300_K_per_cm3": 1.3e+21, "conduction_bottom_at": "Γ", "distance_to_the_next_conduction_band_of_its_spin_eV": 0.0, "distance_to_the_conduction_bottom_of_the_other_spin_eV": 0.45, "hole_mass_mₑ": 3.2, "hole_masses_by_direction_mₑ": {"along b": 2.0, "at 2° from a": 2.3, "at 2° from the normal to the ab plane": "over 50"}, "hole_density_of_states_mass_mₑ": 4.8, "effective_density_of_valence_states_at_300_K_per_cm3": 2.6e+20, "valence_top_at": "near k = (0.5, 0.44, −1)", "distance_to_the_next_valence_band_of_its_spin_eV": 0.0, "distance_to_the_valence_top_of_the_other_spin_eV": 0.69}, "ground_state": {"method": "r²SCAN+U", "program": "dft", "energy_above_hull_meV_per_atom": 19, "magnetic_order": "ferrimagnetic"}, "notes_on_the_results": {"notes": ["Holes, whose edge lies at a point near k = (0.5, 0.44, −1): 2.05 mₑ along b, 2.30 at 2° from a and 83 at 2° from the normal to the ab plane, with a harmonic mean of 3.21. Their density-of-states mass, that of one band with both spins which would hold as many carriers as all their valleys do, is 4.80 mₑ. At the edge's own wavevector, the next band of its spin lies 0.03 eV lower. Among the states within 0.1 eV of the edge, that vertical distance falls to zero. The other spin's edge lies about 0.69 eV lower."], "on_the_method": {"known_error": "We have no test on magnets or on bands as narrow as its electrons' and holes', whose masses depend strongly on the functional and the U, and whose real carriers often hop as small polarons."}}, "run_times": {"this_property": ["r²SCAN+U single point with band energies, 6 runs (20 atoms, 160 k-points, spin-polarised): from 33 s (bands at 1 k-point) to 2.0 min (bands at 285 k-points) on 16 vCPUs (AMD EPYC), summing to 8.9 min.", "BoltzTraP2, band interpolation and Boltzmann transport (20 atoms, 7 bands, 574 irreducible k-points): 8 s on 4 vCPUs (AMD EPYC).", "Together these used 2.4 vCPU-hours."]}}